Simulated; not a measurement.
{"defect": "Si in place of Hf", "place": "10.6 Å from the electrode's outer plane at interface 2, in the monoclinic HfO₂", "stack": "monoclinic HfO₂(010) between Mo(110) electrodes with 5.6 more O per nm²", "series": ["Si in place of the oxide's cation, in a stack of monoclinic HfO₂(010) between Mo(110) electrodes with 5.6 more O per nm², by its depth", "Impurities in place of the oxide's cation in the middle of the oxide, in a stack of monoclinic HfO₂(010) between Mo(110) electrodes with 5.6 more O per nm², by the element", "Si in place of the oxide's cation in the middle of the oxide, for monoclinic HfO₂ between electrodes, by the electrode"], "model": "The clean cell has 255 atoms and an area of 107 Å², with sides of 10.6 and 10.2 Å. It repeats the electrode and the oxide with no vacuum, so it's a shorted capacitor with two interfaces, whose outer planes of metal are 21.5 Å apart. The electrode is 5 atomic planes of bcc Mo(110). It's strained by +2.5% and −1.0% in the plane, to fit the oxide, which has r²SCAN's lattice. The oxide has 6 O atoms beyond its formula for each interface. From interface 1 to 2, its planes of 8 cations have 14, 16, 16, 16, 16, 16, 16 and 14 O atoms before, between and after them. The learned potential PET-MAD annealed its faces from 2200 K, with springs that kept the electrode whole and the layers from mixing. r²SCAN took the lowest of 3 such stacks, tried 14 local disturbances on it (none of the last round lowered it by over 0.06 eV), and relaxed its atoms and period. It is one model, and a real interface has many structures.", "method": "Plane-wave PAW DFT, with waves that fade out about a cutoff of 510 eV and end at 561, a shifted 2×2×1 k-mesh and 0.2 eV of Gaussian smearing, extrapolated to none. The meta-GGA r²SCAN and the screened hybrid HSE06 each relaxed all the atoms, and the meta-GGA LAK is a single point on r²SCAN's structures. Each functional's last run had a search for lower electronic states, and a free spin unless a note says otherwise. A hybrid gives the oxide the widest gap of these, and is the least suited to the metal. The learned potential PET-MAD relaxed 13 starts at this site. r²SCAN relaxed 3 of the resulting forms, and then the lowest with its ions moved as for a higher and a lower charge. HSE06 began from r²SCAN's lowest, from any near rival of another charge, and with those moves if a level lay near the Fermi level. Before r²SCAN's lowest form was chosen, another learned potential relaxed 64 distortions of the best so far, and r²SCAN relaxed 3 of the new forms that it gave. The lattice is the clean stack's. Every formation energy includes r²SCAN's step to a 4×4×1 mesh, which is −0.01 eV. The oxide's band edges are its bulk's in the same functional, lined up by the potential at its inner atoms. The cell is neutral, so any charge on the defect comes from the electrodes, whose Fermi level sets it. Every value is for this cell's 9.4 × 10¹³ defects per cm², with no correction to a lone defect. Inside the oxide that density favours smaller charges, lowers a positive defect's levels and raises a negative one's. No value has vibrations or temperature.", "known_errors": "Against 10 measured barriers for electrons, in stacks with stoichiometric interfaces, HSE06 was 1.34 eV off on average (42% of their size), mostly too low. That failed our check, as it did no better between like cases than predicting no change. Against 8 measured barriers for electrons, in stacks with oxidised interfaces, HSE06 was 0.80 eV off on average (25% of their size), mostly too low. That failed our check, as it did no better between like cases than predicting no change. A defect's shift of the barrier had the measured sign in 9 of 9 cases in HSE06, as a median over sites, though 7 of those medians were under 0.1 eV. No formation energy or size of a shift was checked. Where this model's barriers differ from a real gate's, a defect inside the oxide can take another charge there, and its energy differs by about its charge times that. In r²SCAN, doubling the cell's area (at one k-point) lowered the formation energies of charged defects inside the oxide by 0.07 to 0.21 eV in HfO₂ (four cases, averaging 3.5% of their mean size) and by 0.4 to 0.5 eV in SiO₂ (three, 23%). It moved two in amorphous Al₂O₃ by −0.1 and +0.7 eV, the second of which had rebuilt the small cell's glass, and two at an interface by up to 0.06 eV. A harder search, from other random starts, agreed within 0.02 eV in 22 of 23 sampled cases, and lowered one O vacancy in a glass by 1.4 eV (23%). Both used only PET-MAD. Further starts from another learned potential lowered 5 of 50 cases by over 0.1 eV, by a median of 0.4 eV (19%) and up to 4.8, and the method says whether this case had those. No search annealed, so a lower form can still be missed, above all in a glass.", "conventions": "A formation energy exchanges atoms with Si and hcp Hf. A solid element has its r²SCAN structure and no spin, and a hybrid's energy for a metal is a doubtful zero. Edges and peaks count from the Fermi level, and the near atoms' places from the defect, with z rising through the oxide from interface 1 to 2. The barrier runs from the Fermi level to the oxide's conduction edge, and HSE06's is for its own relaxed stack. The bands' shift fades towards a far electrode because the two are shorted. A peak is one in the density of Kohn–Sham states on the oxide's atoms near the defect, between −5 and +2.8 eV, and isn't a charge transition level. An orbital of both spins that lay wholly on those atoms would count as two states. The defect's charge state counts from the clean site, and is inferred from the count of electrons, the spin and the electrode's gain of Bader electrons, where those agree. Other charge states are given if they were found within 0.7 eV in r²SCAN, or 0.35 in HSE06. The electrode's gain is a tenth to four fifths of the charge, since the oxide's polarisation offsets part of it, and its outer layer can take part.", "the_site_in_the_clean_stack_in_r²SCAN": [{"atom": "Hf161", "bonds_angstrom": ["O 2.04", "O 2.05", "O 2.14", "O 2.14", "O 2.16", "O 2.23", "O 2.25"], "bader_charge": 2.73}], "formation_energy_eV": {"HSE06": 4.61, "LAK": 4.69, "r²SCAN": 4.7}, "inferred_charge_state": {"HSE06": "0", "LAK": "0", "r²SCAN": "0"}, "electron_barrier_of_the_clean_interface_eV": {"HSE06": 1.55, "LAK": 1.36, "r²SCAN": 1.21}, "agreement_of_the_functionals": {"formation_energy": "the same sign in all, with a spread of 0.09 eV, or 2% of its mean size"}, "relaxed_structure": {"HSE06": {"bonds_angstrom": {"Si256": {"O153": 1.64, "O177": 1.66, "O149": 1.68, "O164": 1.71}}, "largest_move_of_a_host_atom_angstrom": {"within 5 Å": 0.65, "beyond": 0.15}, "near_atoms_angstrom": {"Si256": [0.0, 0.0, 0.0], "O153": [-0.07, -1.3, -0.99], "O177": [0.84, -0.43, 1.36], "O149": [0.76, 1.18, -0.94], "O164": [-1.57, -0.34, 0.59], "O145": [-1.72, 1.51, -1.58], "O175": [-1.47, 2.11, 1.28], "O171": [1.46, 2.12, 1.35], "Hf156": [-1.9, -2.27, -0.39], "O173": [-0.51, -3.07, 1.21], "O141": [2.5, -1.27, -1.85], "Hf181": [2.55, 0.61, 2.23], "Hf180": [-2.69, 0.61, 2.18], "Hf185": [0.77, -2.22, 2.66], "O140": [-2.82, -1.21, -1.84], "Hf137": [0.8, -2.36, -2.57], "O165": [3.49, -0.55, 0.79]}}, "r²SCAN": {"bonds_angstrom": {"Si256": {"O153": 1.64, "O177": 1.66, "O149": 1.69, "O164": 1.72}}, "largest_move_of_a_host_atom_angstrom": {"within 5 Å": 0.62, "beyond": 0.15}}}, "other_minima_without_the_electronic_search": {"r²SCAN": [{"eV_higher": 0.07, "bonded_to": "five O"}, {"eV_higher": 0.19, "bonded_to": "four O"}, {"eV_higher": 0.53, "bonded_to": "four O"}, {"eV_higher": 0.81, "bonded_to": "three O", "spin_in_the_oxide_muB": 1.0}]}, "electrons": {"HSE06": {"oxide_edges_nearest_the_defect_in_the_clean_stack_eV": {"valence": -4.07, "conduction": 1.61}, "those_edges_as_the_layer_of_defects_shifts_them_eV": {"valence": -4.02, "conduction": 1.66}, "peaks_that_it_adds_in_that_gap": "none found", "bader_electrons_gained_by_the_electrode": 0.01, "bader_charges": {"Si256": 3.27, "O153": -1.53, "O177": -1.55, "O149": -1.57, "O164": -1.52}, "their_changes_from_the_clean_stack": {"O153": -0.17, "O177": -0.19, "O149": -0.16, "O164": -0.16}, "spin_on_the_near_atoms_muB": 0.0, "shift_of_the_oxide's_bands_eV_by_distance_from_that_interface": {"4 Å": 0.04, "7 Å": 0.03, "11 Å": 0.04, "15 Å": -0.01, "17 Å": -0.01}}, "LAK": {"oxide_edges_nearest_the_defect_in_the_clean_stack_eV": {"valence": -3.39, "conduction": 1.41}, "those_edges_as_the_layer_of_defects_shifts_them_eV": {"valence": -3.34, "conduction": 1.46}, "peaks_that_it_adds_in_that_gap": "none found", "bader_electrons_gained_by_the_electrode": 0.01, "bader_charges": {"Si256": 3.32, "O153": -1.54, "O177": -1.57, "O149": -1.58, "O164": -1.53}, "their_changes_from_the_clean_stack": {"O153": -0.18, "O177": -0.2, "O149": -0.17, "O164": -0.16}, "spin_on_the_near_atoms_muB": 0.0, "shift_of_the_oxide's_bands_eV_by_distance_from_that_interface": {"4 Å": 0.03, "7 Å": 0.03, "11 Å": 0.05, "15 Å": -0.01, "17 Å": -0.01}}, "r²SCAN": {"oxide_edges_nearest_the_defect_in_the_clean_stack_eV": {"valence": -3.32, "conduction": 1.26}, "those_edges_as_the_layer_of_defects_shifts_them_eV": {"valence": -3.27, "conduction": 1.31}, "peaks_that_it_adds_in_that_gap": "none found", "bader_electrons_gained_by_the_electrode": 0.02, "bader_charges": {"Si256": 3.29, "O153": -1.52, "O177": -1.55, "O149": -1.56, "O164": -1.51}, "their_changes_from_the_clean_stack": {"O153": -0.18, "O177": -0.21, "O149": -0.17, "O164": -0.17}, "spin_on_the_near_atoms_muB": 0.0, "shift_of_the_oxide's_bands_eV_by_distance_from_that_interface": {"4 Å": 0.03, "7 Å": 0.03, "11 Å": 0.04, "15 Å": -0.01, "17 Å": -0.01}}}, "run_times": ["search of the defect's forms with the learned potential PET-MAD (255 atoms): 248 s on 16 vCPUs (AMD EPYC).", "relaxation with r²SCAN (255 atoms): 154 s on 16 vCPUs (AMD EPYC).", "single point with r²SCAN, 4 runs (255 atoms): 282 to 1,989 s each on 32 vCPUs (AMD EPYC).", "relaxation with r²SCAN, 8 runs (255 atoms): 466 to 2,740 s each on 32 vCPUs (AMD EPYC, AMD EPYC 9755, Intel Xeon).", "relaxations with a learned potential, and not DFT (255 atoms): 14 s on one shared H100.", "single point with HSE06, 2 runs (255 atoms): 250 to 253 s each on one H100.", "relaxation with HSE06 (255 atoms): 40 s on one H200.", "single point with HSE06 (255 atoms): 215 s on one H200.", "relaxation with HSE06 (255 atoms): 56 s on one H100.", "single point with LAK, 2 runs (255 atoms): 1,455 to 2,488 s each on 32 vCPUs (AMD EPYC, Intel Xeon)."]}